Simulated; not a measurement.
{"formula": "ZrAgSn2", "space_group": "P4/nmm", "property": "Mössbauer parameters", "of": {"nucleus": "119Sn"}, "method": {"name": "r²SCAN", "program": "dft", "known_error": "In our tests its isomer shifts missed 27 measured ones by 0.12 mm/s on average, and its splittings were typically a quarter off, and too large for tin(II)."}, "notes": ["The parameters are for atoms at rest. Velocities are for the γ ray of 23.87 keV. The splitting has the sign of eQVzz, for the excited level's tabulated quadrupole moment Q of −132 mb (Stone, IAEA, INDC(NDS)-0833, 2021). A site's number counts its element's sites in the structure's order.", "The isomer shift is against CaSnO₃ or SnO₂, from the density at the nucleus by a straight line that is fitted to the measured shifts of 27 sites. How well it ranks similar crystals hasn't been tested.", "Spin–orbit coupling is left out, which can move the gradients at and beside Sn. In our tests it moved some heavy elements' by next to nothing, and Bi's in Bi₂Se₃ by over half."], "values": {"sites": {"Sn1": {"isomer_shift_mm_per_s": 1.93, "quadrupole_splitting_mm_per_s": 1.15, "Vzz_1e21_V_per_m2": -13.8, "asymmetry": 0, "Vzz_axis": "along c"}, "Sn2": {"isomer_shift_mm_per_s": 1.92, "quadrupole_splitting_mm_per_s": -1.66, "Vzz_1e21_V_per_m2": 20.0, "asymmetry": 0, "Vzz_axis": "along c"}}, "mean_isomer_shift_mm_per_s": 1.93}, "structure": {"origin_choice": 2, "cell": {"a": 4.176, "c": 9.896}, "sites": [["Zr", "2c", 0.25, 0.25, 0.2659], ["Ag", "2a", 0.75, 0.25, 0], ["Sn", "2b", 0.75, 0.25, 0.5], ["Sn", "2c", 0.25, 0.25, 0.8031]], "relaxed_in": "r²SCAN", "starting_structure": "a calculated one from the Open Quantum Materials Database"}, "ground_state": {"method": "r²SCAN", "program": "dft", "energy_above_hull_meV_per_atom": 18, "magnetic_order": "none"}, "notes_on_the_results": {"notes": ["By Löwdin's projections, Sn1's valence shell holds 1.36 s and 2.72 p electrons, of which the p orbital along the axis of Vzz holds 1.05 electrons, and the two across it 0.83 each on average; Sn2's valence shell holds 1.47 s and 3.09 p electrons, of which the p orbital along the axis of Vzz holds 0.92 electrons, and the two across it 1.09 each on average. These counts move charge from anions to cations, so they compare only between sites with like neighbours, and to about 0.03 electron. In our tests such counts followed large changes of a gradient, but not always those of about 10%. In a few test crystals an s electron was worth about +3.6 mm/s of shift, and a p electron −0.4."]}, "run_times": {"this_property": ["r²SCAN single point with electric field gradients (8 atoms, 2,352 k-points): 14 s on 16 vCPUs (AMD EPYC).", "r²SCAN single point with electric field gradients (8 atoms, 1,152 k-points): 27 s on 4 vCPUs (AMD EPYC).", "r²SCAN single point (8 atoms, 576 k-points): 28 s on 4 vCPUs (AMD EPYC).", "Together these used 7.4 vCPU-minutes."]}}